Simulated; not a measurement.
{"subject": "3C-SiC with Se on 6.25% of the C sites (3.0×10²¹ cm⁻³)", "series": ["Dopants on 6.25% of the C sites of 3C-SiC (3.0×10²¹ cm⁻³)", "Se on C in 3C-SiC"], "host": {"name": "3C-SiC", "space_group": "F-43m", "conventional_vectors_ang": {"a": [4.357, 0.0, 0.0], "b": [0.0, 0.0, 4.357], "c": [0.0, -4.357, 0.0]}, "about": "Its lattice was relaxed beforehand in our DFT code, with r²SCAN.", "conduction_edge_at": "X", "valence_edge_at": "Γ"}, "cell": {"about": "One neutral dopant in a periodic cell with the undoped lattice, so the dopants form an ordered array, all of them substitutional, with no pairs, clusters or compensating defects. It doesn't show whether so much can be dissolved, or how much of it would be active in a real sample. In particular, one neutral dopant can't form a negative DX centre by taking another's electron.", "formula": "Si16C15Se", "nearest_dopants_apart_ang": 7.5, "vectors_ang": [[-4.357, 4.357, 4.357], [4.357, -4.357, 4.357], [4.357, 4.357, -4.357]]}, "structure": {"method": "r²SCAN in VASP 6.6.1 (our patched build), on a k-mesh of 4×4×4, shifted off Γ, with our own optimiser. PBEsol first relaxed 6 starts with no symmetry in a cell of 64 atoms: the dopant on its site, with its neighbours moved out or in, with a bond broken in either of two ways, and shaken. r²SCAN then relaxed the lowest few there, each with the symmetry that it nearly had, and the best once more with no symmetry and a bond stretched. The lowest, and up to three others that might be lower at this concentration, were then relaxed in this cell. A form with less symmetry is taken only if it's lower by about 0.03 eV. In r²SCAN, a dopant whose valence differs from the replaced atom's began with a moment, and unless one is given lost it, or was lower without it. A hybrid's own relaxation, which wasn't run, might trap a carrier that this leaves free. On a k-mesh of 6×6×6, shifted off Γ, the best form's forces were large, so it was relaxed again there.", "known_error": "The search can miss a lower form for a dopant with two or more spare electrons. ", "site": "C site, beside 4 Si", "point_group": "-43m", "keeps_the_site's_symmetry": true, "dopant's_move_ang": 0.0, "bonds_ang": ["Si 2.267", "Si 2.267", "Si 2.267", "Si 2.267"], "the_replaced_atom's_bonds_ang": ["Si 1.887", "Si 1.887", "Si 1.887", "Si 1.887"], "atoms_near_the_dopant_ang": ["Se 0.000 0.000 0.000", "Si -1.309 1.309 1.309", "Si -1.309 -1.309 -1.309", "Si 1.309 1.309 -1.309", "Si 1.309 -1.309 1.309", "C -0.006 -2.211 2.211", "C -0.006 2.211 -2.211", "C -2.211 -0.006 2.211", "C 2.211 2.211 0.006", "C 2.211 0.006 2.211", "C -2.211 2.211 -0.006", "C 0.006 2.211 2.211", "C 0.006 -2.211 -2.211", "C 2.211 -0.006 -2.211", "C 2.211 -2.211 -0.006", "C -2.211 0.006 -2.211", "C -2.211 -2.211 0.006", "Si -1.071 -1.071 3.269", "Si 3.269 1.071 1.071", "Si -1.071 3.269 -1.071", "Si 1.071 -3.269 -1.071", "Si 1.071 3.269 1.071", "Si 1.071 1.071 3.269", "Si 1.071 -1.071 -3.269", "Si -1.071 -3.269 1.071", "Si 3.269 -1.071 -1.071", "Si -1.071 1.071 -3.269", "Si -3.269 1.071 -1.071", "Si -3.269 -1.071 1.071"]}, "lattice_strain": {"method": "r²SCAN in VASP 6.6.1 (our patched build): the doped cell's stress, less the undoped cell's and corrected for the plane waves' cutoff and the forces left on its atoms, over the host's stiffness. This is the strain that would free the cell, to first order, averaged over the dopant's orientations. It includes the free carriers' own effect. The bands below are at the undoped lattice, and the gap's further change is the undoped host's under this strain, in r²SCAN.", "known_error": "Against measured lattices, for 17 dopants in Si, Ge, diamond, GaAs, GaSb and two oxides, the median error in the strain over the dopants' density was 0.25 Å³, or 9%, with every sign right, which passed our check. In those oxides, Nb's in SrTiO₃ was 1% too large, and Sn's in In₂O₃ 37% too small. It has no layered host.", "mean_linear_strain_percent": 1.389, "linear_strain_over_the_dopants'_density_ang3": 4.59, "gap's_further_change_eV": 0.027}, "bands": {"method": "Each method is a self-consistent run in VASP 6.6.1 (our patched build) on the structure above, with a Gaussian smearing of 0.08 eV and no spin–orbit coupling. Our own script unfolds its orbitals by projecting them on the host's Bloch states. A doped cell's band edge is where most of the weight of the host's edge state has gone, so the dopant's own states may lie in the gap beyond it. Where the dopant splits degenerate states, an edge or valley is the mean of those that fold onto one k-point of the cell. Changes are from the same cell with no dopant, and an edge's own shift is against the mean potential at the cores of the host's atoms beyond the dopant's neighbours. A share on an atom is that of the weight within all the atoms' spheres. Carriers count as free where over half of their orbital (or 35%, if that gives a whole number of them) lies on the host's few states nearest the edge, or nearly all on its nearest dozen, and the edge itself holds some. Two filled orbitals that share one such state evenly count as one. The plane waves reach 430 eV, with the PAW files C_GW, Se_GW and Si_GW. The undoped host's Fermi surface for that many carriers comes from fine k-meshes of its primitive cell, in the same method, at 0 K, and gives the rigid bands' values. The unfolded band's shift and slope at 2 pairs of k-points then give the values with the dopant, and those with the same carriers in a uniform background in its place. Those points lie away from the array's Bragg planes, on HSE06's surface for the nearest of 0.5, 1, 2 or 3 carriers in the cell. An ordered array also slows an orbital just by mixing in the host's states that it folds nearby, as a random alloy wouldn't. So the slope is divided by that which the same mixture of up to 14 of the nearest would have in the rigid bands. The Fermi level and the edges keep the array's repulsion between those states, except among nearly level ones, whose mean is taken. The optical mass is ne²/ε₀ωp², with ωp unscreened, so a measured plasma edge lies lower by about √ε∞. It has no enhancement by phonons. None of these functionals has the carriers' dynamical screening, which narrows a real doped crystal's gap, and only the hybrid has part of their exchange. The array folds host states near the conduction edge onto each other, and the dopant's self-consistent potential mixes them. The scattering potential is the root-mean-square matrix element between those that first become nearly level, about 0.00 eV from the edge and 1.44 Å⁻¹ apart, times the cell's volume. Where a second band is nearly level at the same wavevector, the mean includes the element with it too, which may be zero by symmetry. In the Born approximation the rate of scattering between them goes as its square. It isn't a mobility, and says nothing of scattering between other states. It's left out where the dopant mixes them strongly with further levels.", "known_error": "The masses missed our check against measured plasma energies: for 10 pairs of host and dopant, HSE06's median error was 32%, and the meta-GGAs' 19 to 34%. In HSE06, Mo in In₂O₃ got no mass, and counts as a miss. P in Ge was within 1%, Sn in In₂O₃ about 10% too light, C in GaAs 45% too heavy, and Nb in SrTiO₃ 65% too light. Two labs' masses for Al in ZnO themselves differ by a factor of 1.8. The rise of the absorption edge, or of the Fermi level over the valence edge, missed our check: for 10 donors in oxides and GaN, HSE06's was always above the measured one, by a median of 0.24 eV, or 82%, and the meta-GGAs' by 0.23 to 0.29 eV. It had the right order in 39 of the 41 pairs of one lab's samples that differ by over 0.05 eV. The gap's narrowing by carriers missed our check: for Si in β-Ga₂O₃ and Zn in GaAs, HSE06 gave only about 12% of that inferred from measurements, and the meta-GGAs about 5%. In our tests on F in ZnO and Al in Si, a cutoff of 620 eV with finer grids moved the meta-GGAs' change of gap, Fermi level and mass by at most 1%. For Al in 54 atoms of Si, a finer k-mesh moved HSE06's by 3%, 1% and under 1%. The array's shape matters. For 147 dopants in two shapes of cell, scaled to one concentration, r²SCAN's change of gap differed by a median of 0.012 eV (28% of it), and for one in ten by over 0.04 eV, or more than its own size. Between two shapes of cell, for 120 donors and acceptors in r²SCAN, the dopant's effect on the Fermi level differed by a median of 0.006 eV (2% of its depth), and for one in ten by over 0.04 eV (9%). Its effect on the mass differed by under 4% of the mass for nine in ten.", "HSE06, a screened hybrid": {"k_mesh": "3×3×3, through Γ", "spin": "It was run without spin.", "outcome": "Each dopant gives 2 free electrons to the host's conduction band, or 6.0×10²¹ cm⁻³.", "undoped_gap_eV": 2.223, "gap_change_eV": -0.313, "conduction_edge": {"shift_eV": -0.456, "weight_kept_percent": 98, "on_the_dopant_percent": 4.5, "split_between": [{"shift_eV": -1.458, "weight_percent": 32}, {"shift_eV": 0.029, "weight_percent": 66}]}, "valence_edge": {"shift_eV": -0.143, "weight_kept_percent": 97, "on_the_dopant_percent": 8.4}, "free_electrons": {"undoped_in_a_uniform_background": {"gap_change_eV": -0.203, "optical_mass_in_electron_masses": 0.433, "unscreened_plasma_energy_eV": 4.39}, "undoped_with_rigid_bands": {"optical_mass_in_electron_masses": 0.452, "unscreened_plasma_energy_eV": 4.3, "states_at_the_fermi_level_per_eV_cm3": 7.9e+21}}, "band_at_the_fermi_surface": {"slope_over_the_undoped_band's": 1.06, "at_each_pair_of_k_points": [1.07, 1.06], "with_only_the_seven_nearest_put_down_to_the_array": 1.05, "with_the_array's_own_slowing": 1.09, "weight_kept_percent": 75, "on_the_dopant_percent": 5.1, "mostly_in_its_shell": "p", "on_the_replaced_atom_when_undoped_percent": 1.4}, "scattering_potential_for_electrons_eV_ang3": 160.0, "notes": ["The dopant's effect on the Fermi level's depth is uncertain. Against the uniform background it's -0.31 eV by the sampled k-points, but +0.33 eV by the two cells' own k-meshes, of a depth of 1.21 eV."]}, "r²SCAN, a meta-GGA": {"k_mesh": "6×6×6, shifted off Γ", "spin": "It was run without spin.", "outcome": "Each dopant gives 2 free electrons to the host's conduction band, or 6.0×10²¹ cm⁻³.", "undoped_gap_eV": 1.72, "gap_change_eV": -0.183, "conduction_edge": {"shift_eV": -0.329, "weight_kept_percent": 98, "on_the_dopant_percent": 4.4, "split_between": [{"shift_eV": -1.231, "weight_percent": 32}, {"shift_eV": 0.107, "weight_percent": 66}]}, "valence_edge": {"shift_eV": -0.146, "weight_kept_percent": 97, "on_the_dopant_percent": 8.0}, "free_electrons": {"undoped_in_a_uniform_background": {"gap_change_eV": -0.056, "optical_mass_in_electron_masses": 0.46, "unscreened_plasma_energy_eV": 4.26}, "undoped_with_rigid_bands": {"optical_mass_in_electron_masses": 0.464, "unscreened_plasma_energy_eV": 4.24, "states_at_the_fermi_level_per_eV_cm3": 8.1e+21}, "rigid_bands'_change_with_spin_orbit_coupling": {"fermi_level's_depth_eV": 0.0, "optical_mass_percent": 0}}, "band_at_the_fermi_surface": {"slope_over_the_undoped_band's": 1.02, "at_each_pair_of_k_points": [1.02, 1.02], "with_only_the_seven_nearest_put_down_to_the_array": 1.0, "with_the_array's_own_slowing": 1.04, "weight_kept_percent": 76, "on_the_dopant_percent": 5.1, "mostly_in_its_shell": "p", "on_the_replaced_atom_when_undoped_percent": 1.3}, "scattering_potential_for_electrons_eV_ang3": 150.0, "notes": ["The dopant's effect on the Fermi level's depth is uncertain. Against the uniform background it's -0.27 eV by the sampled k-points, but -0.09 eV by the two cells' own k-meshes, of a depth of 1.14 eV."]}, "TASK, a meta-GGA made for band gaps": {"k_mesh": "6×6×6, shifted off Γ", "spin": "It was run without spin.", "outcome": "Each dopant gives 2 free electrons to the host's conduction band, or 6.0×10²¹ cm⁻³.", "undoped_gap_eV": 1.99, "gap_change_eV": -0.268, "conduction_edge": {"shift_eV": -0.419, "weight_kept_percent": 98, "on_the_dopant_percent": 4.5, "split_between": [{"shift_eV": -1.45, "weight_percent": 32}, {"shift_eV": 0.08, "weight_percent": 66}]}, "valence_edge": {"shift_eV": -0.151, "weight_kept_percent": 98, "on_the_dopant_percent": 7.9}, "free_electrons": {"undoped_in_a_uniform_background": {"gap_change_eV": -0.166, "optical_mass_in_electron_masses": 0.425, "unscreened_plasma_energy_eV": 4.43}, "undoped_with_rigid_bands": {"optical_mass_in_electron_masses": 0.433, "unscreened_plasma_energy_eV": 4.39, "states_at_the_fermi_level_per_eV_cm3": 7.5e+21}}, "band_at_the_fermi_surface": {"slope_over_the_undoped_band's": 1.02, "at_each_pair_of_k_points": [1.02, 1.02], "with_only_the_seven_nearest_put_down_to_the_array": 1.0, "with_the_array's_own_slowing": 1.05, "weight_kept_percent": 73, "on_the_dopant_percent": 5.0, "mostly_in_its_shell": "p", "on_the_replaced_atom_when_undoped_percent": 1.4}, "scattering_potential_for_electrons_eV_ang3": 170.0, "notes": ["The dopant's effect on the Fermi level's depth is uncertain. Against the uniform background it's -0.34 eV by the sampled k-points, but -0.12 eV by the two cells' own k-meshes, of a depth of 1.20 eV."]}, "LAK, a meta-GGA made for gaps and bonding": {"k_mesh": "6×6×6, shifted off Γ", "spin": "It was run without spin.", "outcome": "Each dopant gives 2 free electrons to the host's conduction band, or 6.0×10²¹ cm⁻³.", "undoped_gap_eV": 2.134, "gap_change_eV": -0.314, "conduction_edge": {"shift_eV": -0.448, "weight_kept_percent": 98, "on_the_dopant_percent": 4.5, "split_between": [{"shift_eV": -1.502, "weight_percent": 32}, {"shift_eV": 0.059, "weight_percent": 66}]}, "valence_edge": {"shift_eV": -0.134, "weight_kept_percent": 97, "on_the_dopant_percent": 7.9}, "free_electrons": {"undoped_in_a_uniform_background": {"gap_change_eV": -0.204, "optical_mass_in_electron_masses": 0.457, "unscreened_plasma_energy_eV": 4.27}, "undoped_with_rigid_bands": {"optical_mass_in_electron_masses": 0.469, "unscreened_plasma_energy_eV": 4.22, "states_at_the_fermi_level_per_eV_cm3": 8.2e+21}}, "band_at_the_fermi_surface": {"slope_over_the_undoped_band's": 1.04, "at_each_pair_of_k_points": [1.05, 1.04], "with_only_the_seven_nearest_put_down_to_the_array": 1.02, "with_the_array's_own_slowing": 1.07, "weight_kept_percent": 71, "on_the_dopant_percent": 5.3, "mostly_in_its_shell": "p", "on_the_replaced_atom_when_undoped_percent": 1.3}, "scattering_potential_for_electrons_eV_ang3": 170.0, "notes": ["The dopant's effect on the Fermi level's depth is uncertain. Against the uniform background it's -0.37 eV by the sampled k-points, but -0.15 eV by the two cells' own k-meshes, of a depth of 1.05 eV."]}}, "run_times": ["PBEsol relaxation of a doped cell in VASP, 6 runs (64 atoms): 135 to 425 s each on 8 vCPUs (AMD EPYC, Intel Xeon).", "r²SCAN relaxation of a doped cell in VASP, 3 runs (64 atoms): 390 to 1,196 s each on 16 vCPUs (Intel Xeon).", "r²SCAN relaxation of a doped cell in VASP, 2 runs (32 atoms): 567 to 582 s each on 8 vCPUs (AMD EPYC, Intel Xeon).", "r²SCAN bands of the doped cell in VASP, 2 runs (32 atoms): 150 to 301 s each on 8 vCPUs (AMD EPYC).", "r²SCAN stress of the doped cell in VASP, 2 runs (32 atoms): 182 to 382 s each on 8 vCPUs (AMD EPYC).", "r²SCAN stress of the undoped cell in VASP (32 atoms): 257 s on 8 vCPUs (AMD EPYC).", "r²SCAN bands of the undoped cell in VASP (32 atoms): 273 s on 8 vCPUs (AMD EPYC).", "r²SCAN bands of the undoped cell with carriers in a uniform background in VASP (32 atoms): 277 s on 8 vCPUs (AMD EPYC).", "TASK bands of the doped cell in VASP (32 atoms): 291 s on 8 vCPUs (AMD EPYC).", "TASK bands of the undoped cell in VASP (32 atoms): 206 s on 8 vCPUs (Intel Xeon).", "TASK bands of the undoped cell with carriers in a uniform background in VASP (32 atoms): 190 s on 8 vCPUs (Intel Xeon).", "LAK bands of the doped cell in VASP (32 atoms): 161 s on 8 vCPUs (AMD EPYC).", "LAK bands of the undoped cell in VASP (32 atoms): 257 s on 8 vCPUs (AMD EPYC).", "LAK bands of the undoped cell with carriers in a uniform background in VASP (32 atoms): 193 s on 8 vCPUs (Intel Xeon).", "HSE06 bands of the doped cell in VASP (32 atoms): 361 s on 32 vCPUs (Intel Xeon).", "HSE06 bands of the undoped cell in VASP (32 atoms): 412 s on 32 vCPUs (Intel Xeon).", "HSE06 bands of the undoped cell with carriers in a uniform background in VASP (32 atoms): 398 s on 32 vCPUs (AMD EPYC)."]}